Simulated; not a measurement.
{"subject": "Segregation of Ni to the coincidence interface of Cu(111) with Ti-terminated TiN(111)", "series": ["Guests at the coincidence interface of Cu(111) with Ti-terminated TiN(111), in which the guest changes", "Ni at the interfaces of Cu (fcc), in which the other material or the faces that meet changes"], "method": "Plane-wave PAW r²SCAN, at a cutoff of 510 eV, with no spin–orbit coupling, zero-point energy or entropy. The periodic cell has 147 sites and one guest for every 0.66 nm² of the interface, 8.8 Å from its images. Its size is fixed, and its second interface, whose atoms are held, is 14.7 Å away across the Cu. The learned potential PET-MAD proposed forms at the interface from 19 starts. r²SCAN relaxed 6 of those forms, mostly the likeliest to be lowest. The perfect crystal, in a cell of 108 sites, was searched likewise. The starts had the guest both on sites and in holes, and an atom that it replaces goes to the perfect crystal. A guest beside a vacancy wasn't tried, and a large one may lie lower there. Nor was it tried on the sites of the TiN or inside that, where it may lie lower. Relaxations ran to 0.015 eV/Å, looser than the program's default, on 6 k-points with a Gaussian smearing of 0.25 eV. Each energy is a single point on 35 k-points, at a smearing of 0.15 eV, with a search for lower electronic states, extrapolated to no smearing. In those the program solves a few k-points and interpolates to the rest, which isn't its default, and the search's trials take a coarser mesh. The other cells' meshes are about as dense. The other methods are such single points on r²SCAN's lowest structures, scaled to their own volume of Cu: PBEsol (480 eV, lengths × 0.9964) and RPBE (480 eV, lengths × 1.0269). Neighbours are an element's atoms up to 1.25 times as far as its nearest. A segregation energy is a form's energy less that of the guest's lowest form in the perfect crystal, so a negative one means that the interface binds it. Whether the guest would dissolve or precipitate isn't tested.", "known_errors": "In our tests on 6 cases at interfaces, twice the area moved the lowest segregation energy by 0.04 eV on average (8% of the mean size, and at most 0.11 eV), and the change in the work of separation by 0.07 eV on average (8% of the mean size, and at most 0.18 eV). Harder searches on other potentials found a form over 0.05 eV lower, in the bulk or at the interface, in none of 20 random cases, and on the faces in 4 of 20. None of those tests had a compound wire or SiO2. ", "lab_check": "Too few measurements could be compared to pass or fail our segregation energies at interfaces. Against the only one, a loosely measured enthalpy at Al's interface with Al₂O₃, r²SCAN bound the guest too weakly, by 57% of the measured size.", "clean_interface": {"method": "r²SCAN", "surface_cells_of_wire_and_partner": [4, 3], "angle_between_their_shortest_lattice_vectors_deg": 30.0, "wire_strain_percent": 0, "partner_principal_strains_percent": [-2.4, -2.4], "wire_thickness_A": 14.7, "partner_thickness_A": 9.6, "wire_atoms_in_a_full_layer": 12, "wire_atoms_added_at_the_interface": 0, "wires_outer_layers": [{"atoms": 12, "spacing_from_the_partners_first_layer_A": 2.27}], "pairs_across_the_interface": {"Cu-N": {"shortest_A": 3.52}, "Cu-Ti": {"shortest_A": 2.5, "within_3.5_A": {"pairs_per_nm2": 54.2, "mean_A": 2.87}}}, "work_of_separation_J_m2": 3.65, "work_of_parting_one_layer_within_the_wire_J_m2": 3.0, "found_by": "learned potentials' searches over translations and the number of the wire's atoms, with the lowest forms relaxed in r²SCAN. The orientation and termination were chosen, and the interface was kept sharp."}, "in_the_perfect_crystal": [{"form": "in place of Cu", "r²SCAN": {"site_without_the_guest": {"neighbours": "12 Cu at a mean 2.53 Å", "Voronoi_volume_A3": 11.4}, "guest_to_neighbours_A": {"Cu": [2.51, 2.51, 2.51, 2.52, 2.52, 2.52, 2.52, 2.52, 2.52, 2.52, 2.52, 2.52]}, "guest_Voronoi_volume_A3": 11.3, "largest_move_of_the_host_A": 0.02, "guest_Bader_charge_e": -0.08, "guest_Hirshfeld_moment_muB": 0.0}, "PBEsol": {"guest_Hirshfeld_moment_muB": 0.0}, "RPBE": {"guest_Hirshfeld_moment_muB": 0.0}}], "at_the_interface": [{"form": "in place of Cu, 1.2 Å from the plane (the roomiest site)", "such_places_per_nm2": 13.55, "r²SCAN": {"site_without_the_guest": {"neighbours": "9 Cu at a mean 2.54 Å and 2 Ti at a mean 2.81 Å", "Voronoi_volume_A3": 12.5}, "guest_to_neighbours_A": {"Ti": [2.35], "Cu": [2.4, 2.51, 2.53, 2.53, 2.54, 2.55, 2.57, 2.62, 2.64]}, "guest_Voronoi_volume_A3": 12.3, "largest_move_of_the_host_A": 0.07, "guest_Bader_charge_e": -0.4, "guest_Hirshfeld_moment_muB": 0.0, "segregation_energy_eV": -0.24}, "PBEsol": {"guest_Hirshfeld_moment_muB": 0.0}, "RPBE": {"guest_Hirshfeld_moment_muB": 0.0}}, {"form": "in place of Cu, 1.1 Å from the plane", "such_places_per_nm2": 4.52, "r²SCAN": {"site_without_the_guest": {"neighbours": "9 Cu at a mean 2.55 Å and 3 Ti at a mean 2.75 Å", "Voronoi_volume_A3": 12.3}, "guest_to_neighbours_A": {"Cu": [2.41, 2.41, 2.41, 2.65, 2.65, 2.65, 2.67, 2.67, 2.67], "Ti": [2.63, 2.64, 2.64]}, "guest_Voronoi_volume_A3": 12.1, "largest_move_of_the_host_A": 0.03, "guest_Bader_charge_e": -0.62, "guest_Hirshfeld_moment_muB": 0.0, "segregation_energy_eV": -0.14}}, {"form": "in place of Cu, 3.2 Å from the plane (the tightest site)", "such_places_per_nm2": 4.52, "r²SCAN": {"site_without_the_guest": {"neighbours": "12 Cu at a mean 2.53 Å", "Voronoi_volume_A3": 11.4}, "guest_to_neighbours_A": {"Cu": [2.49, 2.49, 2.49, 2.51, 2.51, 2.51, 2.52, 2.52, 2.53, 2.54, 2.54, 2.55]}, "guest_Voronoi_volume_A3": 11.3, "largest_move_of_the_host_A": 0.03, "guest_Bader_charge_e": -0.09, "guest_Hirshfeld_moment_muB": 0.0, "segregation_energy_eV": -0.01}}, {"form": "in place of Cu, 3.2 Å from the plane", "such_places_per_nm2": 13.55, "r²SCAN": {"site_without_the_guest": {"neighbours": "12 Cu at a mean 2.54 Å", "Voronoi_volume_A3": 11.5}, "guest_to_neighbours_A": {"Cu": [2.48, 2.49, 2.5, 2.5, 2.5, 2.51, 2.52, 2.53, 2.53, 2.54, 2.57, 2.59]}, "guest_Voronoi_volume_A3": 11.3, "largest_move_of_the_host_A": 0.03, "guest_Bader_charge_e": -0.09, "guest_Hirshfeld_moment_muB": 0.0, "segregation_energy_eV": 0.03}}, {"form": "interstitial, 0.7 Å from the plane", "such_places_per_nm2": 4.52, "r²SCAN": {"nearest_site_of_the_clean_cell_A": 1.51, "guest_to_neighbours_A": {"Cu": [2.34, 2.34, 2.34, 2.42, 2.56, 2.56, 2.57], "Ti": [2.51, 2.52, 2.52]}, "guest_Voronoi_volume_A3": 11.4, "largest_move_of_the_host_A": 0.9, "guest_Bader_charge_e": -0.67, "guest_Hirshfeld_moment_muB": 0.0, "segregation_energy_eV": 0.78}}, {"form": "near a site of Cu, whose atom it has pushed into a hole, 0.9 Å from the plane", "such_places_per_nm2": 13.55, "r²SCAN": {"site_without_the_guest": {"neighbours": "9 Cu at a mean 2.54 Å and 2 Ti at a mean 2.81 Å", "Voronoi_volume_A3": 12.5}, "guest_off_that_site_A": 0.91, "guest_to_neighbours_A": {"Cu": [2.31, 2.33, 2.37, 2.4, 2.47, 2.55, 2.75, 2.87], "Ti": [2.45, 2.56]}, "guest_Voronoi_volume_A3": 11.8, "largest_move_of_the_host_but_for_the_pushed_atom_A": 0.89, "guest_Bader_charge_e": -0.53, "guest_Hirshfeld_moment_muB": 0.0, "segregation_energy_eV": 0.82}}], "lowest_form": {"segregation_energy_eV": {"r²SCAN": -0.24, "PBEsol": -0.22, "RPBE": -0.2}, "agreement": "The methods agree on the sign. In r²SCAN, PBEsol and RPBE the interface binds the guest. They span 0.04 eV, or 17% of the largest."}, "cohesion": {"method": "The cell is parted between its two materials by 13 Å of vacuum, with a dipole correction, and relaxed. The change in the work of separation is the guest's energy on the faces less that in its lowest form at the interface (Rice and Wang's measure), so a positive one strengthens it and a negative one embrittles it. This is ideal brittle parting, with no plasticity, and it matters only as far as the guest gathers there. r²SCAN relaxed 5 of the potential's forms on the faces. The two materials stay joined at the cell's second interface.", "lab_check": "This sort missed its lab check, of the sign of a guest's effect on adhesion. With the guest in the lowest form that counted on either face, r²SCAN (in some cases r²SCAN+rVV10) had the right sign in 12 of 13 cases where it lowers a measured adhesion, and in 6 of 11 where it raises one (3 of 11 before we found values on oxides' faces unsound, and stopped counting them). With the guest kept on the wire's face those were 9 of 13 and 9 of 11. Most of the measurements are loose, and a bare face can be far more reactive than a real one.", "doubts": ["Some of these results are doubtful; see the notes after them."], "with_the_guest_on_the_face_of_the_wire": {"form": "in place of Cu, 2.0 Å beneath the outermost plane of the face of Cu", "r²SCAN": {"site_without_the_guest": {"neighbours": "12 Cu at a mean 2.52 Å", "Voronoi_volume_A3": 11.3}, "guest_to_neighbours_A": {"Cu": [2.49, 2.49, 2.49, 2.51, 2.51, 2.52, 2.52, 2.52, 2.52, 2.52, 2.52, 2.52]}, "guest_Voronoi_volume_A3": 11.2, "largest_move_of_the_host_A": 0.02, "guest_Bader_charge_e": -0.06, "guest_Hirshfeld_moment_muB": 0.0, "change_in_work_function_eV": 0.0, "segregation_energy_eV": 0.03}, "PBEsol": {"guest_Hirshfeld_moment_muB": 0.0}, "RPBE": {"guest_Hirshfeld_moment_muB": 0.0}, "change_in_work_of_separation_eV_per_guest": {"r²SCAN": 0.27, "PBEsol": 0.25, "RPBE": 0.22}, "at_this_coverage": {"r²SCAN": {"J_m2": 0.07, "percent_of_the_clean_work": 1.8}}, "agreement": "The methods agree on the sign. In r²SCAN, PBEsol and RPBE it raises the work of separation of the interface. They span 0.05 eV, or 19% of the largest."}, "with_the_guest_on_the_face_of_the_other_material": {"form": "added, 1.8 Å beyond the outermost plane of the face of TiN", "r²SCAN": {"guest_to_neighbours_A": {"Ti": [2.42, 2.42, 2.42]}, "largest_move_of_the_host_A": 0.02, "guest_Bader_charge_e": -0.92, "guest_Hirshfeld_moment_muB": 0.64, "change_in_work_function_eV": -0.32, "segregation_energy_eV": 0.25}, "PBEsol": {"guest_Hirshfeld_moment_muB": 0.19}, "RPBE": {"guest_Hirshfeld_moment_muB": 0.46}, "change_in_work_of_separation_eV_per_guest": {"r²SCAN": 0.49, "PBEsol": 0.52, "RPBE": 0.18}, "at_this_coverage": {"r²SCAN": {"J_m2": 0.12, "percent_of_the_clean_work": 3.2}}, "agreement": "The methods agree on the sign. In r²SCAN, PBEsol and RPBE it raises the work of this parting, which isn't the easiest. They span 0.34 eV, or 65% of the largest."}, "notes_on_the_results": {"doubts": ["In r²SCAN, PBEsol and RPBE, on the faces, the cell without the guest is magnetic, and the guest can change its moments.", "The clean Cu parts more easily within itself, so this isn't where the joint would break, and its own atoms may also gain by staying on the other face."]}}, "structure": {"about": "The lowest form at the interface, relaxed in r²SCAN, in Å, from the guest outwards. The interface is normal to z.", "cell": [[7.585, 4.379, 0.0], [-7.585, 4.379, 0.0], [0.0, 0.0, 24.258]], "atoms": "Ni 0.00 0.00 0.00; Ti -0.93 0.03 2.16; Cu 2.40 0.01 0.00; Cu 1.08 -2.26 -0.08; Cu -1.45 -2.07 -0.09; Cu 1.07 2.29 -0.09; Cu 1.17 0.76 -2.13; Cu -1.45 2.10 -0.08; Cu -0.11 -1.43 -2.13; Cu -1.36 0.71 -2.13; Cu -2.64 0.02 0.00; Ti 1.63 -1.40 2.19; Ti 1.63 1.46 2.20; N 0.76 0.03 3.36; Cu 2.39 -1.44 -2.15; Cu -0.14 2.95 -2.15; Cu -2.67 -1.44 -2.15; Ti -0.89 -2.92 2.20; Ti -0.89 2.97 2.20; N -1.75 -1.44 3.35; N -1.75 1.49 3.35; Cu 3.61 -2.07 -0.09; Cu 3.60 2.10 -0.08; Ti -3.42 -1.41 2.20; Ti -3.42 1.46 2.20; Cu 3.69 0.72 -2.15; Cu 2.41 2.93 -2.16; Cu 1.16 -3.66 -2.15; Cu 1.16 -0.71 -4.21; Cu -0.10 1.48 -4.20; Cu -1.37 -0.72 -4.21; N 0.78 -2.88 3.36; Cu -3.88 0.77 -2.16; N 0.78 2.94 3.36; Ti 4.11 0.03 2.19; Ti -0.07 -1.43 4.57; Ti -0.07 1.49 4.57; N 3.31 -1.44 3.36; N 3.31 1.49 3.36; Cu -5.05 0.01 -0.10; Cu 5.07 0.01 -0.10; Cu 2.43 1.48 -4.21; Cu -0.10 -2.89 -4.21; Cu -2.62 1.48 -4.21; Ti 2.47 0.03 4.58; Ti -2.59 0.03 4.58; N -4.29 0.03 3.35; Cu 4.95 -1.45 -2.16; Cu 3.69 -0.72 -4.22; Cu 2.43 -2.90 -4.21; Cu 1.16 3.66 -4.22; Cu -3.90 -0.71 -4.22; N -0.91 0.03 5.85; Ti 2.46 -2.89 4.57; Ti 2.46 2.95 4.58; N 1.61 -1.43 5.85; N 1.61 1.49 5.85; Cu -0.10 0.02 -6.27; Ti -6.00 0.02 2.20; N -0.91 -2.89 5.85; N -0.91 2.95 5.85; Cu 6.23 0.77 -2.16; Cu 4.95 1.48 -4.21; N 5.82 0.03 3.35; Cu 2.43 0.02 -6.28; Cu 1.17 -2.17 -6.28; Cu 1.17 2.21 -6.28; Cu -1.36 -2.17 -6.28; Cu -1.36 2.21 -6.28; Cu -2.62 0.02 -6.28; Ti 4.99 -1.43 4.57; Ti 4.99 1.48 4.57; N -3.44 -1.43 5.85; N -3.44 1.49 5.85; Ti 0.76 0.03 7.12; N 4.14 0.03 5.85; Ti -1.76 -1.44 7.12; Ti -1.76 1.49 7.12; Cu 7.48 0.02 0.00; Cu 6.22 -0.71 -4.22; Cu 3.70 -2.17 -6.28; Cu 3.69 2.21 -6.28; Ti 0.77 -2.89 7.12; Ti 0.77 2.94 7.12; Ti 3.30 -1.44 7.12; Ti 3.30 1.49 7.12; Cu 4.96 0.02 -6.28; Cu -5.15 0.02 -6.28; Ti -4.29 0.03 7.12; N -5.97 0.03 5.85; Cu 1.17 0.75 -8.34; Cu -0.09 -1.44 -8.35; N -0.07 -1.43 8.36; Cu -1.36 0.76 -8.34; N -0.07 1.49 8.36; N 2.45 0.03 8.31; N -2.60 0.03 8.31; Ti 7.52 0.03 4.58; Cu 2.44 -1.44 -8.34; Cu -0.09 2.94 -8.34; Cu -2.61 -1.44 -8.34; Cu 3.70 0.76 -8.34; Cu 1.17 -3.62 -8.34; N 2.46 -2.89 8.36; Cu 2.44 2.94 -8.35; N 2.46 2.95 8.36; Ti 5.82 0.03 7.12; Cu -3.89 0.75 -8.34; Ti -0.95 0.03 9.50; Ti 1.63 -1.40 9.50; Ti 1.63 1.46 9.50; Cu 7.49 0.02 -6.28; Cu 4.97 -1.44 -8.35; N 4.98 -1.43 8.36; N 4.98 1.49 8.36; Ti -0.90 -2.92 9.50; Ti -0.90 2.97 9.50; Ti -3.43 -1.40 9.50; Ti -3.43 1.46 9.50; Ti 4.11 0.03 9.50; Cu 6.23 0.75 -8.34; Cu 1.20 -0.73 -10.41; Cu -0.08 1.48 -10.40; Cu -1.34 -0.68 -10.41; Cu 2.42 1.48 -10.41; Cu -0.11 -2.90 -10.41; Cu -2.64 1.48 -10.41; Cu 2.45 -2.89 -10.40; Cu 3.72 -0.68 -10.41; Cu -3.85 -0.73 -10.41; N 7.51 0.03 8.31; Ti -6.00 0.03 9.50; Cu 4.97 1.48 -10.40; Cu 0.06 0.03 11.78; Cu 2.45 0.03 11.71; Cu -2.60 0.03 11.71; Cu -1.41 -2.05 11.78; Cu -1.40 2.10 11.78; Cu 1.13 -2.28 11.78; Cu 1.12 2.33 11.78; Cu 6.26 -0.73 -10.41; Cu -6.39 -0.68 -10.41; Cu 3.65 -2.05 11.78; Cu 3.65 2.10 11.78; Cu -4.99 0.03 11.78; Cu 5.12 0.03 11.78; Cu 7.51 0.03 11.71"}, "run_times": ["relaxations with the learned potential PET-MAD, which propose the guest's sites, 3 runs (108 to 147 atoms): 90 to 235 s each on 16 vCPUs (AMD EPYC, Intel Xeon).", "r²SCAN relaxation, 7 runs (108 to 147 atoms): 95 to 1,544 s each on 8 vCPUs (AMD EPYC, Intel Xeon).", "r²SCAN relaxation, in which at least one calculation stopped for want of memory: 332 s on 8 vCPUs (AMD EPYC).", "r²SCAN relaxation (109 atoms): 11 s on one H200.", "r²SCAN single point, with a search for lower electronic states, in the DFT code, 3 runs (108 to 147 atoms): 36 to 212 s each on one H200.", "r²SCAN single point, with a search for lower electronic states, in the DFT code (108 atoms): 453 s on 16 vCPUs (AMD EPYC).", "PBEsol stresses of the perfect crystal, for its lattice, in the DFT code (1 atoms): 4 s on 16 vCPUs (AMD EPYC).", "PBEsol single point, with a search for lower electronic states, in the DFT code, 2 runs (108 to 147 atoms): 475 to 582 s each on 16 vCPUs (AMD EPYC, Intel Xeon).", "PBEsol single point, with a search for lower electronic states, in the DFT code, 3 runs (108 to 147 atoms): 22 to 71 s each on one H200.", "RPBE stresses of the perfect crystal, for its lattice, in the DFT code (1 atoms): 5 s on 16 vCPUs (AMD EPYC).", "RPBE single point, with a search for lower electronic states, in the DFT code, 2 runs (108 to 147 atoms): 741 to 1,131 s each on 16 vCPUs (AMD EPYC, Intel Xeon).", "RPBE single point, with a search for lower electronic states, in the DFT code, 4 runs (108 to 148 atoms): 30 to 94 s each on one H100.", "r²SCAN relaxation, 6 runs (147 to 148 atoms): 514 to 1,924 s each on 16 vCPUs (AMD EPYC, AMD EPYC 9755, Intel Xeon).", "r²SCAN single point, with a search for lower electronic states, in the DFT code, 6 runs (147 to 148 atoms): 412 to 1,323 s each on 32 vCPUs (AMD EPYC, Intel Xeon).", "RPBE single point, with a search for lower electronic states, in the DFT code, 2 runs (147 atoms): 28 to 65 s each on one H200.", "r²SCAN relaxation (147 atoms): 54 s on one H100.", "r²SCAN relaxation, in which at least one calculation stopped for want of memory, 6 runs: 432 to 1,399 s each on 16 vCPUs (AMD EPYC, Intel Xeon).", "r²SCAN relaxation, 6 runs (147 to 148 atoms): 560 to 1,138 s each on 32 vCPUs (AMD EPYC, AMD EPYC 9755, Intel Xeon).", "r²SCAN single point, with a search for lower electronic states, in the DFT code, 3 runs (147 to 148 atoms): 187 to 226 s each on one H100.", "PBEsol single point, with a search for lower electronic states, in the DFT code, 3 runs (147 to 148 atoms): 72 to 90 s each on one H100."]}